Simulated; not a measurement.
{"formula": "SbSeI", "space_group": "Pnma", "property": "the electronic and static permittivities, Born charges and optical vibrations at Γ", "method": {"name": "the dielectric response, starting from the crystal as relaxed in LDA", "program": "our DFT code", "run_in": "LDA", "as_run": ["Our DFT code calculated the response to a field and the vibrations at Γ by perturbation theory in LDA, for the relaxed crystal. The k-mesh may be coarse for the vibrations. It wasn't refined further, since a small error in their forces would change the static permittivity by under 4%."], "by_quantity": ["birefringence: LDA, of the electrons alone, at long wavelengths; in size", "refractive index: LDA, of the electrons alone, at long wavelengths"], "in_general": "Perturbation theory gives the electronic permittivity and, except in most magnets, the Born charges. Where it can't take the ground state's functional, another stands in. Harmonic vibrations give the ions' part. Against measurements, r²SCAN's electronic permittivity was typically 5% off (HSE06's 2%), at worst 31% high or 66% low, and the top frequency 3%. Across 120 crystals, r²SCAN's static permittivity was typically 4% off below 20, and 21% above. Our DFT code gives the electrons' response and force constants. A repeat uses VASP. Our own scripts take slopes where runs give only forces or Berry phases, impose symmetry and sum rules, find the modes, and apply Gonze and Lee's formulas.", "caveats": ["In our tests r²SCAN's ε∞ was 7% above measurement in GaAs, but 29% in Cu₂O, whose band edge has d states."]}, "notes": ["Our DFT code calculated the response to a field and the vibrations at Γ by perturbation theory in LDA, for the relaxed crystal. The k-mesh may be coarse for the vibrations. It wasn't refined further, since a small error in their forces would change the static permittivity by under 4%."], "caution": "Some of these results are doubtful; see the notes after them.", "values": {"electronic_permittivity": 13.05, "static_permittivity": 41.8, "refractive_index": 3.612, "birefringence": 0.774, "lowest_optical_vibration_at_Γ_in_cm⁻¹": 30, "highest_vibration_at_Γ_without_the_longitudinal_shift_in_cm⁻¹": 208, "highest_vibration_at_Γ_with_the_longitudinal_shift_in_cm⁻¹": 211}, "structure": {"cell": {"a": 8.481, "b": 4.065, "c": 10.247}, "sites": [["Sb", "4c", 0.1248, 0.25, 0.1297], ["Se", "4c", 0.3303, 0.25, 0.4504], ["I", "4c", 0.0181, 0.25, 0.6717]], "relaxed_in": "LDA", "starting_structure": "a measured one from the Crystallography Open Database"}, "notes_on_the_results": {"notes": ["Electronic permittivity ε∞, with the ions held: 10.42 along a, 16.02 along b and 12.70 along c, with a mean of 13.05. Well below the gap and above the vibrations, the mean gives a refractive index of 3.612, and the birefringence is 0.774. In LDA, whose gaps are usually too narrow, the least direct gap is only 1.27 eV, so the index and the figures that follow from it may be too large. In our tests r²SCAN's ε∞ was 7% above measurement in GaAs, but 29% in Cu₂O, whose band edge has d states.", "Born charges in e, as means over directions: Sb +4.29 (principal values +2.23, +4.05 and +6.60), Se −1.85 (principal values −3.27, −1.66 and −0.61), I −2.45 (principal values −3.32, −3.09 and −0.92).", "Static permittivity, with the ions free and the cell held: 14.3 along a, 84.8 along b and 26.4 along c, with a mean of 41.8. Of the 28.8 that the ions add to the mean, 20.7 comes from the vibration at 58 cm⁻¹ (kinetic energy 51% I and 49% Sb). The lowest vibration that adds 0.1 or more is at 34 cm⁻¹ (50% I, 30% Sb and 20% Se), and adds 0.22. The polar vibrations' mean frequency, weighted by what each adds and taken over inverse squares, is 61 cm⁻¹.", "Optical vibrations at Γ, without the longitudinal shift, run from 30 to 208 cm⁻¹, and number 33. The lowest one's kinetic energy is 58% Sb, 22% Se and 20% I, and the highest one's 70% Se and 30% Sb. With the field that a long polar wave brings, the highest frequency in any direction is 211 cm⁻¹, and that vibration's kinetic energy is 57% Se and 42% Sb."], "on_the_method": {"caveats": ["In LDA, whose gaps are usually too narrow, the least direct gap is only 1.27 eV, so the index and the figures that follow from it may be too large."]}}, "run_times": {"this_calculation": ["Our DFT code, LDA DFPT Γ-point phonons, permittivity and Born charges with their ground state (12 atoms, 72 k-points, further k-points of its own for the field's response): 92 s on 16 vCPUs (Intel Xeon)."]}}